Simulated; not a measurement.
{"formula": "HfRu", "space_group": "Pm-3m", "property": "Seebeck coefficient against doping and temperature", "of": {"carriers": "holes"}, "method": {"name": "Boltzmann equation at a constant relaxation time, on r²SCAN's bands with spin–orbit coupling", "program": "The DFT code and BoltzTraP2 26.3.1", "known_error": "In our tests on six undoped semimetals at 300 K, it had the wrong sign in four, and missed the measured coefficients by 9 to 177 μV/K. In later tests with the DFT code on ScAs and WSi₂, whose bands overlap by over 1 eV, it had the right signs, and missed their small coefficients by up to 7 μV/K. Our only test on a doped crystal whose bands overlap by over 0.1 eV in r²SCAN was Cu₃SbSe₄, which is really a semiconductor, and there it missed measured coefficients by up to 340 μV/K."}, "notes": ["Each mass is that of one parabolic band with as many holes and the same conductivity or Seebeck coefficient. Those are of the holes alone, and count the undoped crystal's own among them.", "While one sign of carrier conducts, the coefficient depends on how the relaxation time changes with energy, and not on its length. The second set of values has scattering in proportion to the density of states, which in doped crystals missed measurements by more, nearly always falling short, and sometimes had the wrong sign. Among undoped semimetals it had the measured sign in CoSi, NbP, NbAs, TaAs and ScAs, but on r²SCAN's bands not in Fe₂VAl.", "Doping only moves the Fermi level in the static crystal's bands, which is crude at 10²¹ per cm³. Phonon drag and polarons are left out, and whether the crystal can be so doped or so heated isn't calculated."], "caution": "Some of these results are doubtful; see the notes after them.", "values": {"net_doping_per_cm3": [1e+18, 1e+19, 1e+20, 1e+21], "seebeck_coefficient_microvolt_per_K": {"300 K": [5, 5, 5, 5], "600 K": [9, 9, 9, 11], "900 K": [10, 10, 11, 14]}, "seebeck_coefficient_with_scattering_by_density_of_states_microvolt_per_K": {"300 K": [4, 4, 4, 4], "600 K": [11, 11, 11, 8], "900 K": [19, 19, 18, 13]}, "conductivity_over_relaxation_time_1e18_per_ohm_m_s": {"300 K": [330, 330, 340, 360], "600 K": [340, 340, 340, 360], "900 K": [340, 340, 340, 360]}, "undoped_seebeck_coefficient_microvolt_per_K": {"300 K": 5, "600 K": 9, "900 K": 10}, "undoped_seebeck_coefficient_with_scattering_by_density_of_states_microvolt_per_K": {"300 K": 4, "600 K": 11, "900 K": 19}, "undoped_conductivity_over_relaxation_time_1e18_per_ohm_m_s": {"300 K": 330, "600 K": 340, "900 K": 340}, "undoped_carriers_of_each_sign_per_cm3": {"300 K": 2e+21, "600 K": 2e+21, "900 K": 2.1e+21}, "fermi_level_below_the_valence_band_top_eV": {"300 K": [0.75, 0.75, 0.76, 0.85], "600 K": [0.75, 0.75, 0.76, 0.84], "900 K": [0.75, 0.75, 0.76, 0.84]}, "conductivity_mass_in_electron_masses": {"300 K": [0.29, 0.29, 0.29, 0.3], "600 K": [0.29, 0.29, 0.29, 0.3], "900 K": [0.29, 0.29, 0.29, 0.3]}, "seebeck_mass_in_electron_masses": {"300 K": [0.93, 0.93, 0.93, 0.9], "600 K": [0.9, 0.9, 0.9, 0.91], "900 K": [0.87, 0.87, 0.88, 0.9]}, "highest_power_factor_over_relaxation_time_1e10_W_per_m_K2_s": {"300 K": 1.1, "600 K": 4.1, "900 K": 7.4}, "doping_at_that_power_factor_per_cm3": {"300 K": 8e+20, "600 K": 1e+21, "900 K": 1e+21}, "seebeck_coefficient_at_that_power_factor_microvolt_per_K": {"300 K": 6, "600 K": 11, "900 K": 14}, "overlap_of_these_bands_eV": 1.6}, "structure": {"cell": {"a": 3.231}, "sites": [["Hf", "1a", 0, 0, 0], ["Ru", "1b", 0.5, 0.5, 0.5]], "relaxed_in": "r²SCAN", "starting_structure": "a measured one from the Crystallography Open Database"}, "ground_state": {"method": "r²SCAN", "program": "dft", "energy_above_hull_meV_per_atom": 0, "magnetic_order": "none"}, "notes_on_the_results": {"notes": ["The undoped crystal's own electrons and holes change the coefficient by 10 μV/K or more up to 10²¹ per cm³ at 300 K, up to 10²¹ at 600 K and up to 10²¹ at 900 K, and the second set's often at heavier doping and lower temperature too. Those values hang on the overlap, and on giving electrons and holes the same relaxation time.", "The bands have an overlap of 1.60 eV, against an overlap of 1.73 eV without spin–orbit coupling. A narrow gap or an overlap can change much with the method, and these results with it.", "Within 0.3 eV of their top, the valence bands have maxima at M (3 valleys). Valleys with a barrier of under 15 meV between them count as one.", "BoltzTraP2 interpolated the bands from 731 k-points that symmetry leaves distinct, and misses further points in and around the overlap by about 1 meV.", "If the real crystal has a gap, even HSE06 may leave it too narrow or closed, since the structure was relaxed without one, which can move the bonds that set it.", "The undoped values hang on the overlap, and the coefficient above all on the assumption that electrons and holes have the same relaxation time.", "The highest power factor is sought among the dopings of 10¹⁷ to 10²¹ per cm³ that give the coefficient the carriers' own sign, and leave the Fermi level within 0.5 eV of the overlap. At 600 and 900 K it is still rising at one of those limits. At 300, 600 and 900 K its coefficient is under 100 μV/K in size, so the carriers' own conduction of heat would leave a poor thermoelectric."]}, "run_times": {"this_property": ["r²SCAN+SOC single point with band energies, 4 runs (2 atoms, 1,458 k-points): from 12 s (bands at 55 k-points) to 17 s (bands at 254 k-points) on 4 vCPUs (AMD EPYC), summing to 63 s.", "BoltzTraP2, band interpolation and Boltzmann transport (2 atoms, 7 bands, 731 irreducible k-points): 83 s on 4 vCPUs (AMD EPYC).", "BoltzTraP2, band interpolation and search for valleys (2 atoms, 7 bands, 731 irreducible k-points): 64 s on 4 vCPUs (AMD EPYC).", "Together these used 14 vCPU-minutes."]}}